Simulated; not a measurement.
{"formula": "KYCuBr5", "space_group": "C2/c", "property": "effective masses", "method": {"name": "r²SCAN+rVV10 without spin–orbit coupling or phonons, as the bare bands' conductivity masses, averaged over each edge's carriers at 300 K", "program": "The DFT code and BoltzTraP2 26.3.1", "known_error": "We have no test on bands as narrow as its holes', whose masses depend strongly on the functional, and whose real carriers often hop as small polarons, while in our tests the electrons' masses of 12 semiconductors were 8% off HSE06's."}, "notes": ["A carrier's mass is the harmonic mean over directions.", "The distance to the next band is the least at one k-point, among the states within 0.1 eV of the edge.", "The remaining notes are on the crystal's structure and ground state.", "r²SCAN binds monovalent Cu in halides too weakly against divalent Cu and the metal, by 0.3 to 0.5 eV for each Cu atom in our tests against measurement. So it makes the real CuCl, CuBr and CuI unstable, and halides with less Cu too stable.", "r²SCAN+rVV10 puts Cu's and Ag's filled d levels too high, so such a compound's gap is typically 1 to 2 eV too narrow, and can close."], "values": {"electron_mass_mₑ": 1.0, "electron_masses_by_direction_mₑ": {"at 5° from c": 0.59, "along b": 1.5, "at 5° from the normal to the bc plane": 1.6}, "electron_density_of_states_mass_mₑ": 1.0, "effective_density_of_conduction_states_at_300_K_per_cm3": 2.5e+19, "conduction_bottom_at": "Γ", "distance_to_the_next_conduction_band_eV": 0.26, "hole_mass_mₑ": 6.7, "hole_masses_by_direction_mₑ": {"along b": 4.0, "along a": 6.7, "normal to the ab plane": 20}, "hole_density_of_states_mass_mₑ": 8.2, "effective_density_of_valence_states_at_300_K_per_cm3": 5.9e+20, "valence_top_at": "Γ", "distance_to_the_next_valence_band_eV": 0.0}, "structure": {"cell": {"a": 8.933, "b": 12.011, "c": 10.123, "beta": 111.55}, "sites": [["K", "4e", 0, 0.3686, 0.25], ["Y", "4a", 0, 0, 0], ["Cu", "4e", 0, 0.6855, 0.25], ["Br", "4e", 0, 0.0962, 0.25], ["Br", "8f", 0.1287, 0.2027, 0.6226], ["Br", "8f", 0.1871, 0.423, 0.9484]], "relaxed_in": "r²SCAN+rVV10", "starting_structure": "a calculated one from the Alexandria database"}, "ground_state": {"method": "r²SCAN+rVV10", "program": "dft", "energy_above_hull_meV_per_atom": 52, "magnetic_order": "none"}, "run_times": {"this_property": ["r²SCAN+rVV10 single point with band energies, 5 runs (16 atoms, 3×3×3 k-mesh): from 11 s (bands at 151 k-points) to 57 s (bands at 320 k-points) on 16 vCPUs (Intel Xeon), summing to 2.2 min.", "BoltzTraP2, band interpolation and Boltzmann transport (16 atoms, 11 bands, 367 irreducible k-points): 7 s on 4 vCPUs (AMD EPYC).", "Together these used 36 vCPU-minutes."]}}